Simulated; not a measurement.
{"property": "capture of carriers at a defect's level", "host": "wurtzite AlN", "formula": "AlN", "space_group": "P6_3mc", "defect": "B on a site of Al next to C on a site of N", "symbol": "B_Al–C_N", "level": "(+1/0)", "series": ["Capture at the levels of B_Al–C_N in wurtzite AlN", "Capture at the (+1/0) level of B_Al in wurtzite AlN, alone and with a neighbouring defect", "Capture at the (+1/0) level of C_N in wurtzite AlN, alone and with a neighbouring defect"], "method": "Every value is calculated by DFT, and not measured, in our plane-wave PAW DFT code. Each is under its method's name: the screened hybrid HSE06; DD-r²SCAN, which is r²SCAN with a share of 1/ε∞ = 0.236 of unscreened exact exchange; the middle-range hybrid HISS; or plain r²SCAN, whose gap is too narrow. The cell has 160 sites, on r²SCAN's lattice, with one mean-value k-point and smooth cutoffs centred on 480 eV (HSE06 and HISS) and 510 eV (DD-r²SCAN and r²SCAN). Each charge's start came from a search of many sites, shapes and spins in r²SCAN and HSE06, on an earlier build. HSE06 relaxed those starts. To find two states that a downhill path joins, one charge's structure is then given the other charge and relaxed. Each method relaxed both states at those spins, and followed each along the line through the minima, with closed shells kept unpolarised. Lower electronic states were searched for at both minima's structures, and not at the other points. The points take a looser SCF tolerance than the default, which moved a test's energy by under 0.2 meV. Where the carrier leaves its orbital on the defect, the difference of the two curves is extended as a straight line. Levels have Kumagai and Oba's correction (Phys. Rev. B 89, 195205), and count from that method's own band edges. The ions beyond the cell are added, as a second vibration that a point charge displaces, to the relaxation energies, Huang–Rhys factors, light, barriers and cross-sections. Cross-sections follow Alkauskas, Yan and Van de Walle (Phys. Rev. B 90, 075202), on each method's anharmonic curves. All take HSE06's electron–phonon coupling with the bands within 26 meV of the edge, uncorrected for the cell's charge, and a point charge's Sommerfeld factor at HSE06's harmonic mean mass. That analysis is by our own code. There is no spin–orbit coupling, dispersion term, vibrational entropy or narrowing of the gap by vibrations.", "lab_check": {"result": "This kind missed most of the marks that were set before it was compared with measurements. Only its levels passed. The figures are HSE06's, mostly for Si, Ge and GaN, and no gate oxide or silicon nitride was checked.", "levels": "Passed in HSE06 and DD-r²SCAN, and missed in the other two. 55 of 57 were found, and missed by 0.13 eV on average (10% of the gap), and by up to 0.67. DD-r²SCAN's missed by 0.13, HISS's by 0.18 and r²SCAN's by 0.28. Differences within a host missed by 0.14 eV, which is 90% of their mean size, though those over 0.2 eV had the right sign in 93% of pairs. The only three in oxides (Ga₂O₃ and ZnO) were all about 0.4 eV too shallow (34 to 71% of their depth). HSE06's gaps of GaN and AlN are 8% too narrow, and the other hybrids' 5 to 16% too wide. Oxides' gaps may be further off.", "relaxation_energies": "Missed. 20 were too large by 0.17 eV on average (53% of the measured mean), as an offset and not a factor, and the other hybrids' were larger still. In GaN about 0.07 eV of that comes from how the measured ones are defined. Changes within a host were good to 28%, and those over 0.1 eV had the right sign in 96% of pairs. Ten phonon energies were 37% too low, largely as they leave out the ions beyond the cell.", "light": "Missed. All 16 energies were too low, by 0.45 eV on average (17%; DD-r²SCAN's missed by 12% and HISS's by 11%) and by up to 1.3 in ZnO, though changes over 0.2 eV within a host all had the right sign. Ten widths in GaN were within 11% on average, but their order was unreliable.", "cross_sections": "Missed badly. 30 of 44 got a value. The 16 that release under three times their relaxation energy were off by a median factor of 10, and by up to 10⁵. The other 14 were off by a median factor of about 6,000, and by up to 10¹⁰ or more, nearly all too low, as were all 7 at attractive centres.", "barriers": "Missed. The cross-sections' own had a value for only 11, which missed by 0.02 eV on average, or as much as their size. Of the 16 classical barriers on the curves, 8 were under 0.1 eV, and the rest were 0.12 to 2.3 eV. So a high barrier or a small cross-section here doesn't show that the real capture is slow."}, "known_error": "A random sample, of 69 levels of 25 defects, was repeated in HSE06 in a cell about twice as large, at one k-point. In gaps over 2 eV the levels moved by 0.3% of the gap on average, the relaxation energies by 1.5% of their mean and the barriers by 5% of theirs. In narrower gaps those were 1.3%, 7% and 27%, the last mostly in a few cases. Cross-sections typically moved under twofold, but at worst by over 10⁵ (in Ge). By the later, fuller set of those repeats, about one in nine distances between the minima, and one in seven Huang–Rhys factors, moved by 10% or more. Searching 26 crossings in all coordinates changed their barriers by about 20% of their mean, and lowered 5 by over 0.1 eV. In a small cell, VASP's HSE06 repeated 172 sums of the two relaxation energies to 0.3% of their mean in the wider gaps, and to 0.5% in the narrower. In one more it ended in another electronic state, and was 55% higher. A barrier that rests on an extended curve is rough. Searching 61 defects again, with three times the random moves, found a lower state at 7 of their 183 stable charges (4%).", "definitions": "Q is the mass-weighted distance along the straight line from the higher charge's minimum (x = 0) to the lower's (x = 1). A charge's relaxation energy is its energy at the other's structure above its own minimum. Its phonon energy is from the cell's curvature along Q about that minimum, and its Huang–Rhys factor counts the phonons in its relaxation. A barrier on the curves is the least classical energy at which the two states meet, with the carrier at its band's edge. Tunnelling or a crossing off the line can make a real activation energy far lower, and a repulsive centre's field adds to it. Marcus's is (released − λ)²/4λ, for the mean relaxation energy λ, where the two are within twofold. A capture is inverted if it releases more than the final charge's relaxation energy. Light's energies are vertical ones, between the level and that band's edge. They're given where they lie in the gap and both charges keep the carrier on the defect, and don't show that it glows. A width is at half height, for a Gaussian. It takes one vibration along the line for all those in the cell, and so is narrower than they would give wherever soft and stiff ones both take part. A cross-section is for direct capture by many phonons alone, into one final structure, and is the coefficient over √(3kT/m), with the density-of-states mass. It leaves out capture through excited or hydrogen-like states, other vibrations, Auger capture and light, so a real one can be far larger. The carrier is taken to be in its band, though many oxides trap holes by themselves. A host's atom between the sites, with an empty site beside it, has sometimes just swung aside by about 1 Å, with its bonds whole. A small v is a vacancy.", "notes_with_values_in_HSE06_unless_they_name_another_method": ["Some of these results are doubtful; see the notes after them."], "band_gap_eV": {"HSE06": 5.59, "DD-r²SCAN": 6.65, "HISS": 6.62, "r²SCAN": 4.91}, "level_above_valence_band_eV": {"HSE06": 1.11, "DD-r²SCAN": 1.62, "HISS": 1.58, "r²SCAN": 0.6}, "distance_between_the_minima_u½Å": {"HSE06": 1.29, "DD-r²SCAN": 1.33, "HISS": 1.37, "r²SCAN": 1.21}, "longest_move_of_an_atom_Å": {"HSE06": 0.13, "DD-r²SCAN": 0.14, "HISS": 0.14, "r²SCAN": 0.12}, "part_of_each_relaxation_energy_from_ions_beyond_the_cell_eV": 0.2, "states": [{"charge": 1, "net_spin_μB": 2, "structure_in_HSE06": "One B lies on a 4-fold site of Al, with 1 C at 1.64 Å and 3 N at 1.65 to 1.66 Å. One C lies 0.40 Å from a 4-fold site of N, with 1 B at 1.64 Å, 3 Al at 2.17 to 2.21 Å and 3 N at 2.63 to 2.65 Å. Those two atoms are 1.64 Å apart.", "relaxation_energy_eV": {"HSE06": 0.78, "DD-r²SCAN": 0.86, "HISS": 0.93, "r²SCAN": 0.67}, "phonon_energy_meV": {"HSE06": 54, "DD-r²SCAN": 55, "HISS": 56, "r²SCAN": 53}, "Huang_Rhys_factor": {"HSE06": 13.0, "DD-r²SCAN": 14.0, "HISS": 15.0, "r²SCAN": 11.0}}, {"charge": 0, "net_spin_μB": 1, "structure_in_HSE06": "One B lies on a 4-fold site of Al, with 1 C at 1.65 Å and 3 N at 1.66 to 1.69 Å. One C lies 0.32 Å from a 4-fold site of N, with 1 B at 1.65 Å and 3 Al at 2.00 to 2.10 Å. Those two atoms are 1.65 Å apart.", "relaxation_energy_eV": {"HSE06": 0.9, "DD-r²SCAN": 0.97, "HISS": 1.02, "r²SCAN": 0.81}, "phonon_energy_meV": {"HSE06": 61, "DD-r²SCAN": 63, "HISS": 63, "r²SCAN": 61}, "Huang_Rhys_factor": {"HSE06": 13.0, "DD-r²SCAN": 14.0, "HISS": 15.0, "r²SCAN": 12.0}}], "electron_capture": {"reaction": "B_Al–C_N(+1) + e⁻ → B_Al–C_N(0)", "centre": "attractive", "energy_released_eV": {"HSE06": 4.49, "DD-r²SCAN": 5.03, "HISS": 5.04, "r²SCAN": 4.3}, "barrier_rests_on_an_extended_curve_in": "HSE06, DD-r²SCAN, HISS and r²SCAN", "barrier_on_the_curves_eV": {"HSE06": "over 2.5", "DD-r²SCAN": "over 2.5", "HISS": "over 2.5", "r²SCAN": "over 2.5"}, "Marcus's_barrier_eV": {"HSE06": "over 2.5", "DD-r²SCAN": "over 2.5", "HISS": "over 2.5", "r²SCAN": "over 2.5"}, "emitted_light_eV": {"HSE06": 3.59, "DD-r²SCAN": 4.06, "HISS": 4.01, "r²SCAN": 3.49}, "its_width_at_0_K_eV": {"HSE06": 0.6, "DD-r²SCAN": 0.62, "HISS": 0.63, "r²SCAN": 0.58}, "absorbed_light_that_frees_the_carrier_eV": {"HSE06": 5.27, "DD-r²SCAN": 5.89, "HISS": 5.96}, "doubts_on_the_cross_section": "In HSE06 the capture releases over three times its relaxation energy, where one vibration gives far too little, and other routes usually take over. The coupling along the line is very weak, as it is where symmetry forbids it, so other vibrations, or a band just past the edge, may carry the capture. An attractive centre often captures much faster through its hydrogen-like states.", "direct_multiphonon_cross_section_at_300_K_cm²": {"HSE06": "under 1e-24", "DD-r²SCAN": "under 1e-24", "HISS": "under 1e-24", "r²SCAN": "under 1e-24"}, "in_HSE06": {"coupling_eV_per_u½Å": 0.0029, "coupling_taken_at": "B_Al–C_N(0)", "Sommerfeld_factor_at_300_K": 11.0}}, "hole_capture": {"reaction": "B_Al–C_N(0) + h⁺ → B_Al–C_N(+1)", "centre": "neutral", "energy_released_eV": {"HSE06": 1.11, "DD-r²SCAN": 1.62, "HISS": 1.58, "r²SCAN": 0.6}, "barrier_on_the_curves_eV": {"HSE06": 0.04, "r²SCAN": 0.0}, "Marcus's_barrier_eV": {"HSE06": 0.02, "DD-r²SCAN": 0.14, "HISS": 0.09, "r²SCAN": 0.01}, "emitted_light_eV": {"HSE06": 0.32, "DD-r²SCAN": 0.76, "HISS": 0.66}, "its_width_at_0_K_eV": {"DD-r²SCAN": 0.56}, "absorbed_light_that_frees_the_carrier_eV": {"HSE06": 2.01, "DD-r²SCAN": 2.59, "HISS": 2.61, "r²SCAN": 1.42}, "direct_multiphonon_cross_section_at_300_K_cm²": {"HSE06": 1.3e-16, "DD-r²SCAN": 8.2e-18, "HISS": 2.4e-17, "r²SCAN": 2.3e-16}, "its_range_among_the_hybrids_in_decades": 1.2, "in_HSE06": {"coupling_eV_per_u½Å": 0.0074, "coupling_taken_at": "B_Al–C_N(+1)", "Sommerfeld_factor_at_300_K": 1.0, "coefficient_at_300_K_cm³_per_s": 1.2e-09, "cross_section_cm²": {"150 K": 1.7e-16, "450 K": 1.2e-16}, "its_activation_energy_near_300_K_eV": -0.01}}, "agreement_between_methods": {"the_level_lies": {"in the gap's lower half": "HSE06, DD-r²SCAN, HISS and r²SCAN"}, "the_lower_barrier_on_the_curves_is": {"the hole's": "HSE06, DD-r²SCAN, HISS and r²SCAN"}, "the_electron's_capture_is": {"inverted": "HSE06, DD-r²SCAN, HISS and r²SCAN"}, "the_hole's_capture_is": {"inverted": "HSE06, DD-r²SCAN and HISS", "not inverted": "r²SCAN"}, "range_of_λ_among_the_hybrids_as_percent_of_its_mean": 15}, "atoms_in_HSE06": {"orbital_that_takes_the_carrier": "By Löwdin's projections at x = 0.5 and one k-point, which can make like atoms differ, it has 55% on C1 (mostly p), 7% on Al1 (mostly p) and 5% on Al2 (mostly p), and 3% on the half of the atoms that is furthest from the defect.", "bonds_and_near_distances_that_change_most_Å_from_+1_to_0": ["Al1–C1 2.169 → 2.001", "Al2–C1 2.172 → 2.024", "Al3–C1 2.211 → 2.102", "N5–Al1 1.853 → 1.903", "Al2–N4 1.866 → 1.910", "N6–Al2 1.855 → 1.897"], "columns": "atom | place at x = 0, in Å from the defect's middle | move to x = 1, in Å | moments at x = 0 and 1, in μB | Bader charges likewise", "nearest_atoms": ["B1 | -0.67 0.39 0.27 | 0.06 -0.04 -0.01 | 0.04 0.02 | 2.13 2.09", "C1 | 0.67 -0.39 -0.27 | 0.08 -0.07 0.03 | 1.06 0.50 | -1.76 -2.34", "N1 | -0.59 0.34 1.92 | 0.01 -0.01 0.00 | 0.04 0.04 | -2.36 -2.37", "N2 | -0.60 1.94 -0.31 | 0.01 0.00 0.00 | 0.04 0.00 | -2.36 -2.38", "N3 | -1.98 -0.45 -0.31 | 0.00 -0.01 0.00 | 0.04 0.01 | -2.36 -2.38", "Al1 | 1.00 -2.47 0.23 | -0.06 0.07 -0.02 | 0.10 0.04 | 2.45 2.45", "Al2 | 2.64 0.37 0.23 | -0.09 0.01 -0.06 | 0.10 0.05 | 2.45 2.45", "Al3 | 1.00 -0.57 -2.45 | 0.02 0.01 0.13 | 0.10 0.10 | 2.45 2.45", "N4 | 2.54 0.32 2.09 | 0.00 0.01 -0.01 | 0.05 0.05 | -2.46 -2.46", "N5 | 2.56 -3.26 -0.40 | -0.02 0.00 0.01 | 0.00 0.00 | -2.48 -2.48", "N6 | 4.11 -0.58 -0.40 | -0.01 0.01 0.00 | 0.01 0.00 | -2.48 -2.48"]}, "curves_in_HSE06": {"columns": "x | Q in u½Å | the cell's energy in eV above its own minimum, of B_Al–C_N(+1) | of B_Al–C_N(0). Brackets mark a point that the curve leaves out, as one charge's electrons are changing their state there or before it, and a dash one that wasn't obtained.", "points": ["-2.24 | -2.88 | 2.584 | –", "-1.61 | -2.08 | 1.388 | –", "-1.04 | -1.34 | 0.591 | –", "-0.49 | -0.63 | 0.136 | (1.428)", "0.00 | 0.00 | 0.000 | 0.698", "0.25 | 0.32 | 0.036 | 0.400", "0.50 | 0.64 | 0.145 | 0.181", "0.75 | 0.97 | 0.327 | 0.046", "1.00 | 1.29 | 0.583 | 0.000", "1.44 | 1.85 | 1.204 | 0.148", "1.88 | 2.42 | (1.964) | 0.610", "2.31 | 2.98 | – | 1.409", "2.77 | 3.56 | – | 2.608"]}, "host_crystal": {"primitive_cell_Å": ["3.1071 0.0000 0.0000", "-1.5536 2.6908 0.0000", "0.0000 0.0000 4.9789"], "supercell_matrix": [[-4, 0, 0], [1, -2, 2], [2, 5, 0]], "nearest_image_Å": 12.4, "means_over_directions_in_r²SCAN": {"optical_permittivity": 4.24, "static_permittivity": 8.23, "mean_longitudinal_optical_phonon_meV": 113}, "masses_of_one_band_and_valley_in_HSE06": {"electron": {"density_of_states": 0.3, "harmonic_mean": 0.3}, "hole": {"density_of_states": 1.6, "harmonic_mean": 0.64}}}, "notes_on_the_results": {"notes_with_values_in_HSE06_unless_they_name_another_method": ["B_Al–C_N(+1) is never the lowest charge (a negative U), by at least 0.03 eV: +2 and 0 are equal at 1.13 eV from the valence band's edge."]}, "run_times": ["HSE06 relaxation and search for lower electronic states in our DFT code, 3 runs (160 atoms): 19 to 29 s each on one H100.", "HSE06 in our DFT code: both charges' relaxations, the points of both curves, and the searches for lower electronic states (160 atoms): 162 s on one H100.", "HSE06 relaxation of the perfect supercell, and band edges in the primitive cell, in our DFT code (160 atoms): 16 s on one H200.", "HSE06 electron–phonon couplings with the band edges in our DFT code (160 atoms): 108 s on one H100.", "DD-r²SCAN in our DFT code: both charges' relaxations, the points of both curves, and the searches for lower electronic states (160 atoms): 186 s on one H100.", "DD-r²SCAN relaxation of the perfect supercell, and band edges in the primitive cell, in our DFT code (160 atoms): 17 s on one H200.", "HISS in our DFT code: both charges' relaxations, the points of both curves, and the searches for lower electronic states (160 atoms): 214 s on one H100.", "HISS relaxation of the perfect supercell, and band edges in the primitive cell, in our DFT code (160 atoms): 34 s on one H200.", "r²SCAN in our DFT code: both charges' relaxations, the points of both curves, and the searches for lower electronic states (160 atoms): 682 s on 32 vCPUs (AMD EPYC 9755).", "r²SCAN relaxation of the perfect supercell, and band edges in the primitive cell, in our DFT code (160 atoms): 12 s on one H200."]}